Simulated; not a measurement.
{"formula": "RbLuO2", "space_group": "R-3m", "property": "lattice thermal conductivity", "of": {"temperature_K": 300}, "method": {"name": "the phonons' Boltzmann equation with three-phonon, four-phonon and isotope scattering, and wave-like tunnelling between branches, on forces from r²SCAN", "program": "The DFT code, phono3py 4.13 and FourPhonon 1.3, with our own scripts for the force constants", "known_error": "In our test of r²SCAN near 300 K on 44 crystals that are bonded in three dimensions, it lay typically 13% above single crystals' measured values and 50% above polycrystals', and one in ten was off by a factor of 2."}, "notes": ["The conductivity is a mean over directions, for the perfect lattice as it is at 0 K, whether or not that survives to this temperature.", "The force constants were fitted to the forces in 108 randomly displaced supercells, with Born charges found by perturbation theory with r²SCAN.", "The strongest bonds set the cubic forces' share, which says little of a loosely held atom.", "The carriers' medians are weighted by the heat that each mode carries, and that of the free path needn't be the product of the other two. These medians follow whichever modes still carry the heat, so more scattering can raise them.", "The carriers' speed along a direction is only its part that way, and the figures that name no direction are of the mean.", "Branches are counted from the lowest at each wavevector.", "The phonons' mesh has 3,969 wavevectors, and a listed mode's share of the heat is that of all its equivalent wavevectors together. The modes nearest Γ also stand for the longer waves that the mesh misses, so their shares, and those of the lowest frequencies, depend on the mesh.", "Tunnelling between branches is in the conductivity, and is left out of the shares of the heat and of the medians.", "The grains' walls are taken to scatter every phonon. The values by axis within one grain include tunnelling.", "Wavevectors q are in the reciprocal axes of the conventional cell.", "The remaining notes are on the crystal's structure and ground state.", "The gap in r²SCAN is typically 20 to 30% too narrow, by our tests."], "values": {"conductivity_W_per_m_K": 9.2, "conductivity_by_axis_W_per_m_K": {"a": 11, "b": 11, "c": 5.1}, "isotopically_pure_conductivity_W_per_m_K": 9.3, "conductivity_in_100_nm_grains_W_per_m_K": 6.8, "conductivity_by_axis_within_one_100_nm_grain_W_per_m_K": {"a": 8.4, "b": 8.4, "c": 3.6}, "frequency_below_which_heat_is_carried_in_100_nm_grains_cm-1": {"50%": 95, "90%": 166}, "percent_of_heat_by_the_lowest_three_branches_in_100_nm_grains": 52, "lattice_thermal_diffusivity_mm2_per_s": 4.2, "isochoric_heat_capacity_MJ_per_m3_K": 2.22, "heat_carriers": {"median_free_path_nm": 21, "median_speed_km_per_s": 2.4, "median_lifetime_ps": 9.4, "percent_of_heat_capacity_that_carries_half_the_heat": 3.8}, "heat_carriers_along_the_best_direction": {"median_speed_km_per_s": 1.9, "median_lifetime_ps": 9.1, "percent_of_heat_capacity_that_carries_half_the_heat": 2.7}, "heat_carriers_along_the_worst_direction": {"median_speed_km_per_s": 1.6, "median_lifetime_ps": 12, "percent_of_heat_capacity_that_carries_half_the_heat": 1.0}, "frequency_below_which_heat_is_carried_cm-1": {"50%": 85, "90%": 154}, "percent_of_heat_by_frequency_cm-1": {"0 to 50": 26, "50 to 100": 36, "100 to 150": 27, "150 to 200": 5, "200 to 250": 0, "250 to 300": 1, "over 300": 4}, "percent_of_heat_by_branch": {"1": 15, "2": 21, "3": 22, "4": 14, "5": 15, "6": 6, "7 to 12": 6}, "modes_that_carry_the_most_heat": [{"branch": 3, "at": "q = (1/21, 0, 0)", "equivalent_wavevectors": 6, "frequency_cm-1": 29, "speed_km_per_s": 5.2, "lifetime_ps": 85, "percent_of_heat": 4.5}, {"branch": 2, "at": "q = (1/21, 0, 0)", "equivalent_wavevectors": 6, "frequency_cm-1": 17, "speed_km_per_s": 3.1, "lifetime_ps": 100, "percent_of_heat": 1.9}, {"branch": 1, "at": "q = (1/21, 0, 1/3)", "equivalent_wavevectors": 6, "frequency_cm-1": 20, "speed_km_per_s": 2.7, "lifetime_ps": 130, "percent_of_heat": 1.7}, {"branch": 2, "at": "q = (1/21, 0, 1/3)", "equivalent_wavevectors": 6, "frequency_cm-1": 25, "speed_km_per_s": 3.1, "lifetime_ps": 64, "percent_of_heat": 1.1}, {"branch": 3, "at": "q = (0, 1/21, 1/3)", "equivalent_wavevectors": 6, "frequency_cm-1": 35, "speed_km_per_s": 4.3, "lifetime_ps": 32, "percent_of_heat": 1.1}, {"branch": 2, "at": "q = (0, 1/21, 1/3)", "equivalent_wavevectors": 6, "frequency_cm-1": 25, "speed_km_per_s": 3.1, "lifetime_ps": 63, "percent_of_heat": 1.1}, {"branch": 3, "at": "q = (1/21, 1/21, 0)", "equivalent_wavevectors": 6, "frequency_cm-1": 49, "speed_km_per_s": 4.9, "lifetime_ps": 27, "percent_of_heat": 1.0}, {"branch": 3, "at": "q = (1/21, 1/21, 1/3)", "equivalent_wavevectors": 12, "frequency_cm-1": 52, "speed_km_per_s": 4.7, "lifetime_ps": 15, "percent_of_heat": 0.9}], "heat_capacity_weighted_anharmonic_linewidth_percent_of_frequency": 1.8, "cubic_forces_at_classical_thermal_displacements_percent_of_harmonic": 18, "four_phonon_percent_of_heat_carrying_phonons_scattering": 13, "tunnelling_percent_of_conductivity": 2}, "structure": {"cell": {"a": 3.4, "c": 19.464}, "sites": [["Rb", "3a", 0, 0, 0], ["Lu", "3b", 0, 0, 0.5], ["O", "6c", 0, 0, 0.2246]], "relaxed_in": "r²SCAN", "starting_structure": "a measured one from the Crystallography Open Database"}, "ground_state": {"method": "r²SCAN", "program": "dft", "energy_above_hull_meV_per_atom": 0, "magnetic_order": "none"}, "notes_on_the_results": {"notes": ["The conductivity would be 22% higher without four-phonon scattering, and 7% lower in the relaxation-time approximation.", "Our own correction for the longest sound waves, which phono3py's mesh samples poorly, gives 6% of the conductivity.", "By the fitted force constants, the lowest optical mode at Γ is 71 cm⁻¹, moving the atoms mostly perpendicular to c, with 70% of its kinetic energy on Rb and 29% on Lu; and the lowest mode of the waves that double the cell, at q = (0, 0, 3/2), is 42 cm⁻¹, moving the atoms mostly perpendicular to c, with 89% of its kinetic energy on Lu and 11% on O. A mode can be low because its atoms are heavy, so these shares needn't show which atom is held most loosely.", "A separate calculation of its harmonic spectrum, by frozen waves, found no imaginary mode at its own wavevectors."]}, "run_times": {"this_property": ["Drawing of randomly displaced supercells: 1 s on 4 vCPUs (AMD EPYC).", "r²SCAN single point, 108 runs: from 6 s (16 atoms, 2×2×2 k-mesh) to 28 s (32 atoms, 12 k-points) on 4 vCPUs (AMD EPYC), summing to 25 min.", "r²SCAN single point, 4 runs (32 atoms, 18 k-points): 13 to 17 s each on 16 vCPUs (AMD EPYC), summing to 60 s.", "r²SCAN DFPT permittivity and Born charges with their ground state (4 atoms, 196 k-points, further k-points of its own for the field's response): 10 s on 4 vCPUs (AMD EPYC).", "phono3py and FourPhonon, phonon Boltzmann transport with three-phonon scattering and randomly sampled four-phonon processes, after a fit of force constants to given forces (4 atoms, 3,969 three-phonon q-points): 7.8 min on 16 vCPUs (AMD EPYC).", "Together these used 4.0 vCPU-hours."]}}